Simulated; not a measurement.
{"series": "Ions by the loss of O from Zr(O)X, in the gas", "what_changes": "the ligand X", "about": "These values are gathered from the members' own records, and the series may have further members that aren't given here. A pair of members is compared in the methods that have both. The methods disagree on it if two put it in opposite orders, each by more than any stated margin, and it's otherwise too close to tell if one is within that margin. Signs are counted likewise. A percentage is null where the mean size is within the margin. Agreement between methods doesn't show that they're right.", "quantities": [{"quantity": "the threshold at 0 K of dissociative attachment, with the electron on what is lost, in eV", "methods_and_checks": ["A threshold is the least energy that an electron has to bring for the parts at rest, with no barrier or resonance calculated, and a negative one means that the step gives out energy. Single points in PySCF, in a triple-zeta basis with diffuse functions (quadruple zeta for CCSD(T)), on ωB97X-D3(BJ) structures, with a shared spin–orbit shift and, unless the value is vertical, zero-point energy. A member may never have been made. Each ion has the lowest form that any start reached. Other isomers weren't searched for, and may lie lower. Thresholds of attachment aren't checked against measurements."], "members": [{"member": "e⁻ + Zr(O)H → ZrH + O⁻ (X = H)", "note": "ωB97M-V is 0.38 eV from CCSD(T) for this value, so the main value is unsure. The doublet of ZrH lies too close to its quartet to be sure of its spin.", "ωB97M-V": 6.4, "PBE0-D3(BJ)": 6.34, "r²SCAN-D4": 6.38, "B2GP-PLYP-D3(BJ)": 6.78, "CCSD(T)": 6.78}, {"member": "e⁻ + ZrOF → ZrF + O⁻ (X = F)", "note": "The methods disagree on the spin of ZrF: the quartet is lower in PBE0-D3(BJ) and r²SCAN-D4, by up to 0.18 eV. The relaxed ZrF is taken as the doublet in every method. In the reference determinant of B2GP-PLYP-D3(BJ), ZrF is a mixture of spins (⟨S²⟩ is 0.92, against 0.75 for a pure doublet), which makes B2GP-PLYP-D3(BJ) less sure.", "ωB97M-V": 6.05, "PBE0-D3(BJ)": 6.38, "r²SCAN-D4": 6.38, "B2GP-PLYP-D3(BJ)": 6.47, "CCSD(T)": 6.26}, {"member": "e⁻ + ZrOCl → ZrCl + O⁻ (X = Cl)", "note": "ωB97M-V is 0.38 eV from CCSD(T) for this value, so the main value is unsure. The doublet of ZrCl lies too close to its quartet to be sure of its spin.", "ωB97M-V": 6.31, "PBE0-D3(BJ)": 6.27, "r²SCAN-D4": 6.34, "B2GP-PLYP-D3(BJ)": 6.7, "CCSD(T)": 6.69}, {"member": "e⁻ + ZrOBr → ZrBr + O⁻ (X = Br)", "note": "ωB97M-V is 0.38 eV from CCSD(T) for this value, so the main value is unsure. The doublet of ZrBr lies too close to its quartet to be sure of its spin.", "ωB97M-V": 6.31, "PBE0-D3(BJ)": 6.27, "r²SCAN-D4": 6.33, "B2GP-PLYP-D3(BJ)": 6.68, "CCSD(T)": 6.69}, {"member": "e⁻ + ZrOI → ZrI + O⁻ (X = I)", "note": "ωB97M-V is 0.36 eV from CCSD(T) for this value, so the main value is unsure. The doublet of ZrI lies too close to its quartet to be sure of its spin.", "ωB97M-V": 6.32, "PBE0-D3(BJ)": 6.26, "r²SCAN-D4": 6.33, "B2GP-PLYP-D3(BJ)": 6.65, "CCSD(T)": 6.68}, {"member": "e⁻ + ZrO(OH) → Zr(OH) + O⁻ (X = OH, hydroxo)", "note": "In the reference determinant of B2GP-PLYP-D3(BJ), Zr(OH) is a mixture of spins (⟨S²⟩ is 0.98, against 0.75 for a pure doublet), which makes B2GP-PLYP-D3(BJ) less sure.", "ωB97M-V": 6.05, "PBE0-D3(BJ)": 6.36, "r²SCAN-D4": 6.45, "B2GP-PLYP-D3(BJ)": 6.47, "CCSD(T)": 6.26}], "agreement": {"margin": 0.05, "all methods": {"on_each_member's_sign": {"agree": 6, "disagree": 0}, "on_each_pair's_order": {"agree": 0, "disagree": 7, "too_close_to_tell": 8}}, "PBE0-D3(BJ) against ωB97M-V": {"on_each_member's_sign": {"agree": 6, "disagree": 0}, "on_each_pair's_order": {"agree": 3, "disagree": 6, "too_close_to_tell": 6}, "mean_difference": 0.0733, "mean_absolute_difference_as_percent_of_the_mean_size": 2.2, "mean_absolute_difference_in_changes_between_members_as_percent_of_their_mean_size": 119.5}, "r²SCAN-D4 against ωB97M-V": {"on_each_member's_sign": {"agree": 6, "disagree": 0}, "on_each_pair's_order": {"agree": 0, "disagree": 4, "too_close_to_tell": 11}, "mean_difference": 0.128, "mean_absolute_difference_as_percent_of_the_mean_size": 2.2, "mean_absolute_difference_in_changes_between_members_as_percent_of_their_mean_size": 119.9}, "B2GP-PLYP-D3(BJ) against ωB97M-V": {"on_each_member's_sign": {"agree": 6, "disagree": 0}, "on_each_pair's_order": {"agree": 11, "disagree": 0, "too_close_to_tell": 4}, "mean_difference": 0.385, "mean_absolute_difference_as_percent_of_the_mean_size": 6.2, "mean_absolute_difference_in_changes_between_members_as_percent_of_their_mean_size": 23.8}, "CCSD(T) against ωB97M-V": {"on_each_member's_sign": {"agree": 6, "disagree": 0}, "on_each_pair's_order": {"agree": 11, "disagree": 0, "too_close_to_tell": 4}, "mean_difference": 0.32, "mean_absolute_difference_as_percent_of_the_mean_size": 5.1, "mean_absolute_difference_in_changes_between_members_as_percent_of_their_mean_size": 53.9}}}, {"quantity": "the threshold at 0 K of dissociative ionisation, in eV", "methods_and_checks": ["A threshold is the least energy that an electron has to bring for the parts at rest, with no barrier or resonance calculated, and a negative one means that the step gives out energy. Single points in PySCF, in a triple-zeta basis with diffuse functions (quadruple zeta for CCSD(T)), on ωB97X-D3(BJ) structures, with a shared spin–orbit shift and, unless the value is vertical, zero-point energy. A member may never have been made. Each ion has the lowest form that any start reached. Other isomers weren't searched for, and may lie lower. The check that follows covers only the members that are marked as within it. On 16 measured thresholds of dissociative ionisation (of halomethanes, three hydrides and three carbonyls), ωB97M-V is off by a mean of 0.25 eV (2.1%), which passes the limit of 3% that was set beforehand, as do its trends."], "members": [{"member": "e⁻ + Zr(O)H → ZrH⁺ + O + 2 e⁻ (X = H)", "note": "ωB97M-V is 0.44 eV from CCSD(T) for this value, so the main value is unsure. CCSD(T) is unsure, since its triples move it by 0.67 eV for this value.", "ωB97M-V": 14.29, "PBE0-D3(BJ)": 14.36, "r²SCAN-D4": 14.68, "B2GP-PLYP-D3(BJ)": 14.67, "CCSD(T)": 14.73}, {"member": "e⁻ + ZrOF → ZrF⁺ + O + 2 e⁻ (X = F)", "ωB97M-V": 14.29, "PBE0-D3(BJ)": 14.3, "r²SCAN-D4": 14.52, "B2GP-PLYP-D3(BJ)": 14.54, "CCSD(T)": 14.55}, {"member": "e⁻ + ZrOCl → ZrCl⁺ + O + 2 e⁻ (X = Cl)", "ωB97M-V": 14.3, "PBE0-D3(BJ)": 14.26, "r²SCAN-D4": 14.49, "B2GP-PLYP-D3(BJ)": 14.53, "CCSD(T)": 14.56}, {"member": "e⁻ + ZrOBr → ZrBr⁺ + O + 2 e⁻ (X = Br)", "ωB97M-V": 14.27, "PBE0-D3(BJ)": 14.21, "r²SCAN-D4": 14.44, "B2GP-PLYP-D3(BJ)": 14.47, "CCSD(T)": 14.53}, {"member": "e⁻ + ZrOI → ZrI⁺ + O + 2 e⁻ (X = I)", "ωB97M-V": 14.24, "PBE0-D3(BJ)": 14.13, "r²SCAN-D4": 14.37, "B2GP-PLYP-D3(BJ)": 14.37, "CCSD(T)": 14.45}, {"member": "e⁻ + ZrO(OH) → Zr(OH)⁺ + O + 2 e⁻ (X = OH, hydroxo)", "ωB97M-V": 13.73, "PBE0-D3(BJ)": 13.72, "r²SCAN-D4": 13.94, "B2GP-PLYP-D3(BJ)": 13.97, "CCSD(T)": 14.0}], "agreement": {"margin": 0.05, "all methods": {"on_each_member's_sign": {"agree": 6, "disagree": 0}, "on_each_pair's_order": {"agree": 6, "disagree": 0, "too_close_to_tell": 9}}, "PBE0-D3(BJ) against ωB97M-V": {"on_each_member's_sign": {"agree": 6, "disagree": 0}, "on_each_pair's_order": {"agree": 6, "disagree": 0, "too_close_to_tell": 9}, "mean_difference": -0.0233, "mean_absolute_difference_as_percent_of_the_mean_size": 0.4, "mean_absolute_difference_in_changes_between_members_as_percent_of_their_mean_size": 37.7}, "r²SCAN-D4 against ωB97M-V": {"on_each_member's_sign": {"agree": 6, "disagree": 0}, "on_each_pair's_order": {"agree": 6, "disagree": 0, "too_close_to_tell": 9}, "mean_difference": 0.22, "mean_absolute_difference_as_percent_of_the_mean_size": 1.6, "mean_absolute_difference_in_changes_between_members_as_percent_of_their_mean_size": 49.7}, "B2GP-PLYP-D3(BJ) against ωB97M-V": {"on_each_member's_sign": {"agree": 6, "disagree": 0}, "on_each_pair's_order": {"agree": 6, "disagree": 0, "too_close_to_tell": 9}, "mean_difference": 0.238, "mean_absolute_difference_as_percent_of_the_mean_size": 1.7, "mean_absolute_difference_in_changes_between_members_as_percent_of_their_mean_size": 46.7}, "CCSD(T) against ωB97M-V": {"on_each_member's_sign": {"agree": 6, "disagree": 0}, "on_each_pair's_order": {"agree": 6, "disagree": 0, "too_close_to_tell": 9}, "mean_difference": 0.283, "mean_absolute_difference_as_percent_of_the_mean_size": 2.0, "mean_absolute_difference_in_changes_between_members_as_percent_of_their_mean_size": 39.1}}}, {"quantity": "the threshold at 0 K of dissociative attachment, with the electron on what remains, in eV", "methods_and_checks": ["A threshold is the least energy that an electron has to bring for the parts at rest, with no barrier or resonance calculated, and a negative one means that the step gives out energy. Single points in PySCF, in a triple-zeta basis with diffuse functions (quadruple zeta for CCSD(T)), on ωB97X-D3(BJ) structures, with a shared spin–orbit shift and, unless the value is vertical, zero-point energy. A member may never have been made. Each ion has the lowest form that any start reached. Other isomers weren't searched for, and may lie lower. Thresholds of attachment aren't checked against measurements."], "members": [{"member": "e⁻ + Zr(O)H → ZrH⁻ + O (X = H)", "note": "In the reference determinant of B2GP-PLYP-D3(BJ), ZrH⁻ is a mixture of spins (⟨S²⟩ is 2.27, against 2.00 for a pure triplet), which makes B2GP-PLYP-D3(BJ) less sure.", "ωB97M-V": 7.11, "PBE0-D3(BJ)": 7.09, "r²SCAN-D4": 7.27, "B2GP-PLYP-D3(BJ)": 7.47, "CCSD(T)": 7.23}, {"member": "e⁻ + ZrOF → ZrF⁻ + O (X = F)", "note": "In the reference determinant of B2GP-PLYP-D3(BJ), ZrF⁻ is a mixture of spins (⟨S²⟩ is 2.21, against 2.00 for a pure triplet), which makes B2GP-PLYP-D3(BJ) less sure.", "ωB97M-V": 6.74, "PBE0-D3(BJ)": 6.76, "r²SCAN-D4": 7.02, "B2GP-PLYP-D3(BJ)": 7.13, "CCSD(T)": 6.88}, {"member": "e⁻ + ZrOCl → ZrCl⁻ + O (X = Cl)", "note": "In the reference determinant of B2GP-PLYP-D3(BJ), ZrCl⁻ is a mixture of spins (⟨S²⟩ is 2.22, against 2.00 for a pure triplet), which makes B2GP-PLYP-D3(BJ) less sure.", "ωB97M-V": 6.65, "PBE0-D3(BJ)": 6.69, "r²SCAN-D4": 6.93, "B2GP-PLYP-D3(BJ)": 6.99, "CCSD(T)": 6.79}, {"member": "e⁻ + ZrOBr → ZrBr⁻ + O (X = Br)", "note": "In the reference determinant of B2GP-PLYP-D3(BJ), ZrBr⁻ is a mixture of spins (⟨S²⟩ is 2.22, against 2.00 for a pure triplet), which makes B2GP-PLYP-D3(BJ) less sure.", "ωB97M-V": 6.6, "PBE0-D3(BJ)": 6.65, "r²SCAN-D4": 6.89, "B2GP-PLYP-D3(BJ)": 6.93, "CCSD(T)": 6.73}, {"member": "e⁻ + ZrOI → ZrI⁻ + O (X = I)", "note": "In the reference determinant of B2GP-PLYP-D3(BJ), ZrI⁻ is a mixture of spins (⟨S²⟩ is 2.24, against 2.00 for a pure triplet), which makes B2GP-PLYP-D3(BJ) less sure.", "ωB97M-V": 6.53, "PBE0-D3(BJ)": 6.58, "r²SCAN-D4": 6.82, "B2GP-PLYP-D3(BJ)": 6.85, "CCSD(T)": 6.66}, {"member": "e⁻ + ZrO(OH) → Zr(OH)⁻ + O (X = OH, hydroxo)", "note": "In the reference determinant of B2GP-PLYP-D3(BJ), Zr(OH)⁻ is a mixture of spins (⟨S²⟩ is 2.21, against 2.00 for a pure triplet), which makes B2GP-PLYP-D3(BJ) less sure.", "ωB97M-V": 7.08, "PBE0-D3(BJ)": 7.1, "r²SCAN-D4": 7.33, "B2GP-PLYP-D3(BJ)": 7.47, "CCSD(T)": 7.22}], "agreement": {"margin": 0.05, "all methods": {"on_each_member's_sign": {"agree": 6, "disagree": 0}, "on_each_pair's_order": {"agree": 13, "disagree": 0, "too_close_to_tell": 2}}, "PBE0-D3(BJ) against ωB97M-V": {"on_each_member's_sign": {"agree": 6, "disagree": 0}, "on_each_pair's_order": {"agree": 13, "disagree": 0, "too_close_to_tell": 2}, "mean_difference": 0.0267, "mean_absolute_difference_as_percent_of_the_mean_size": 0.5, "mean_absolute_difference_in_changes_between_members_as_percent_of_their_mean_size": 10.4}, "r²SCAN-D4 against ωB97M-V": {"on_each_member's_sign": {"agree": 6, "disagree": 0}, "on_each_pair's_order": {"agree": 13, "disagree": 0, "too_close_to_tell": 2}, "mean_difference": 0.258, "mean_absolute_difference_as_percent_of_the_mean_size": 3.8, "mean_absolute_difference_in_changes_between_members_as_percent_of_their_mean_size": 17.4}, "B2GP-PLYP-D3(BJ) against ωB97M-V": {"on_each_member's_sign": {"agree": 6, "disagree": 0}, "on_each_pair's_order": {"agree": 13, "disagree": 0, "too_close_to_tell": 2}, "mean_difference": 0.355, "mean_absolute_difference_as_percent_of_the_mean_size": 5.2, "mean_absolute_difference_in_changes_between_members_as_percent_of_their_mean_size": 12.4}, "CCSD(T) against ωB97M-V": {"on_each_member's_sign": {"agree": 6, "disagree": 0}, "on_each_pair's_order": {"agree": 13, "disagree": 0, "too_close_to_tell": 2}, "mean_difference": 0.133, "mean_absolute_difference_as_percent_of_the_mean_size": 2.0, "mean_absolute_difference_in_changes_between_members_as_percent_of_their_mean_size": 3.2}}}]}